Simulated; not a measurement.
{"formula": "K3LuSi2O7", "space_group": "P6_3/mmc", "property": "band gap under pressure", "method": {"name": "r²SCAN, from cells of slightly less and more volume with the shape and atoms relaxed, at 0 K", "program": "dft", "known_error": "In our tests of r²SCAN on nine mostly stiff crystals without moments, the gap's dE/d ln V was on average 1.0 eV from the measured one and its dE/dP 7 meV per GPa, though a soft crystal's error per GPa can be many times that."}, "notes": ["The remaining notes are on the crystal's structure and ground state.", "The gap in r²SCAN is typically 20 to 30% too narrow, by our tests."], "caution": "Some of these results are doubtful; see the notes after them.", "values": {"gap_slope_with_pressure_meV_per_GPa": 18.6, "gap_slope_with_log_volume_eV": -1.95, "least_direct_gap_slope_with_log_volume_eV": -1.95, "hydrostatic_bulk_modulus_GPa": 105}, "structure": {"cell": {"a": 5.723, "c": 13.979}, "sites": [["K", "2b", 0, 0, 0.25], ["K", "4f", "1/3", "2/3", 0.5892], ["Lu", "2a", 0, 0, 0], ["Si", "4f", "1/3", "2/3", 0.1318], ["O", "2c", "1/3", "2/3", 0.25], ["O", "12k", 0.1781, 0.3562, 0.0952]], "relaxed_in": "r²SCAN", "starting_structure": "a measured one from the Crystallography Open Database"}, "ground_state": {"method": "r²SCAN", "program": "dft", "energy_above_hull_meV_per_atom": 0, "band_gap_eV": 4.19, "magnetic_order": "none"}, "notes_on_the_results": {"notes": ["With 2% less and more volume (steps of 0.02 in ln V), and the shape and atoms relaxed, the pressure changes by +2.18 and −2.00 GPa, which is a bulk modulus of 105 GPa. Each 1% of volume changes a by 0.36% and c by 0.27%.", "The r²SCAN gap changes by +38 meV when squeezed and by −40 meV when stretched, so dE/d ln V is −1.95 eV and dE/dP is 18.6 meV per GPa.", "The gap stays direct, so the least direct gap has nearly the same slope.", "Its elastic constants didn't settle whether the structure is mechanically stable, and these results are for it with its symmetry kept."]}, "run_times": {"this_property": ["r²SCAN relaxation in a fixed cell, 5 runs (26 atoms, 147 k-points): from 10 s (1 step) to 18 s (4 steps) on 16 vCPUs (AMD EPYC), summing to 69 s.", "r²SCAN single point with band energies, 3 runs (26 atoms, 32 k-points): from 10 s to 14 s (both of those: bands at 34 k-points) on 16 vCPUs (AMD EPYC), summing to 35 s.", "Together these used 28 vCPU-minutes."]}}